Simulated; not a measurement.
{"series": "Cu(acac)2* → Cu(acac)* + acac* (acac is acetylacetonate, C5H7O2) on θ-CuAl₂(001)", "what_changes": "the layer that covers the face", "about": "These values are gathered from the members' own records, and the series may have further members that aren't given here. A pair of members is compared in the methods that have both. The methods disagree on it if two put it in opposite orders, each by more than any stated margin, and it's otherwise too close to tell if one is within that margin. Signs are counted likewise. A percentage is null where the mean size is within the margin. Agreement between methods doesn't show that they're right.", "quantities": [{"quantity": "the top above the free molecule, in eV", "methods_and_checks": ["Plane-wave PAW DFT. rev-vdW-DF2 made the structures and vibrations, from starts that learned potentials proposed, and r²SCAN+rVV10, optB88-vdW and RPBE are single points on those structures. optB88-vdW is close kin to rev-vdW-DF2, so their agreement shows little. RPBE has no dispersion, so it binds large fragments too weakly, to the slab and to each other. A star marks what is adsorbed. Energies are electronic, with no zero-point energy unless they say so. PET-MAD ran with D3 dispersion. A covered cell keeps its whole layer, and no barrier to getting through that is counted. Against 15 barriers of small molecules on Ru, Rh, Ir and NiAl, derived from measurements (three are those of functionals that match molecular beams, one of them RPBE), the mean absolute error was 0.41 eV (46% of the mean size) in rev-vdW-DF2, 0.50 (55%) in r²SCAN+rVV10, 0.35 (39%) in optB88-vdW and 0.16 (18%) in RPBE. On average rev-vdW-DF2 put the 7 from the gas 0.56 eV (77%) too low, the 5 splittings on the surface 0.29 eV (31%) too low and the 3 recombinations 0.28 eV (22%) too high. In rev-vdW-DF2, 29 differences between them of over 0.2 eV (0.87 on average) were 58% off, and 86% had the right sign. So rev-vdW-DF2 missed our pass mark (0.2 eV and 25%, with differences under 50% off and 85% right in sign). RPBE met it. Trends between faces are barely tested. No measured case had a halogen, a precursor or a large ligand, or was on Mo or a silicide. That check is of clean faces. Among spectators only two values were checked, water's binding among O on Ru and CO's barrier to burning among O on Rh (with 0.44 of a layer, against the measured 0.5), and the mean absolute error was 0.18 eV (20% of the mean size) in rev-vdW-DF2, 0.33 (37%) in r²SCAN+rVV10, 0.18 (21%) in optB88-vdW and 0.27 (30%) in RPBE. These are too few for a pass."], "members": [{"member": "none", "note": "The Cu–O distance is already 2.24 Å in the minimum before this saddle, which is past what counts as a bond. ", "rev-vdW-DF2": -4.19, "r²SCAN+rVV10": -4.18, "optB88-vdW": -4.51, "RPBE": -1.93}, {"member": "acac*, 2 in the cell, or 1.1 a nm² (acac is acetylacetonate, C5H7O2)", "note": "Its own record lists doubts.", "rev-vdW-DF2": -4.75, "r²SCAN+rVV10": -4.66, "optB88-vdW": -5.16, "RPBE": -1.88}, {"member": "CH3CH(CH2)CH3*, 3 in the cell, or 1.6 a nm² (CH3CH(CH2)CH3 is isobutyl, C4H9)", "note": "The Cu–O distance is already 2.26 Å in the minimum before this saddle, as such a bond is stretched in the reactant too. Its own record lists doubts.", "rev-vdW-DF2": -4.89, "r²SCAN+rVV10": -4.98, "optB88-vdW": -5.36, "RPBE": -2.03}, {"member": "acac*, 3 in the cell, or 1.6 a nm² (acac is acetylacetonate, C5H7O2)", "note": "The saddle's mode hardly changes the reacting Cu–O distance, so it's mainly another motion, such as a turn, a slide or an approach to the slab. Its own record lists doubts. ", "rev-vdW-DF2": -3.89, "r²SCAN+rVV10": -3.89, "optB88-vdW": -4.37, "RPBE": -0.75}, {"member": "C2H5*, 5 in the cell, or 2.7 a nm²", "note": "The Cu–O distance is already 2.30 Å in the minimum before this saddle, which is past what counts as a bond. Its own record lists doubts.", "rev-vdW-DF2": -4.12, "r²SCAN+rVV10": -4.14, "optB88-vdW": -4.58, "RPBE": -1.12}, {"member": "CH3CH(CH2)CH3*, 5 in the cell, or 2.7 a nm² (CH3CH(CH2)CH3 is isobutyl, C4H9)", "note": "Its own record lists doubts. ", "rev-vdW-DF2": -4.03, "r²SCAN+rVV10": -4.14, "optB88-vdW": -4.58, "RPBE": -0.14}, {"member": "CH3*, 7 in the cell, or 3.8 a nm²", "note": "Its own record lists doubts.", "rev-vdW-DF2": -4.12, "r²SCAN+rVV10": -4.4, "optB88-vdW": -4.49, "RPBE": -0.83}, {"member": "C2H5*, 10 in the cell, or 5.5 a nm²", "note": "Its own record lists doubts. ", "rev-vdW-DF2": -0.79, "r²SCAN+rVV10": -0.7, "optB88-vdW": -1.18, "RPBE": 3.32}, {"member": "CH3*, 10 in the cell, or 5.5 a nm²", "note": "The Cu–O distance is already 2.30 Å in the minimum before this saddle, as such a bond is stretched in the reactant too. Its own record lists doubts. ", "r²SCAN+rVV10": -3.24, "optB88-vdW": -3.2, "RPBE": 0.72}, {"member": "O*, 20 in the cell, or 10.9 a nm²", "note": "On the lowest proposed path DFT couldn't converge this step's saddle, so the barrier is only an estimate, which may be too high or too low. Its own record lists doubts. ", "rev-vdW-DF2": -4.05, "r²SCAN+rVV10": -4.4, "optB88-vdW": -4.75, "RPBE": -0.69}, {"member": "Al*, 29 in the cell, or 15.9 a nm²", "note": "The saddle's mode hardly changes the reacting Cu–O distance, so it's mainly another motion, such as a turn, a slide or an approach to the slab. Its own record lists doubts.", "rev-vdW-DF2": -4.29, "r²SCAN+rVV10": -4.34, "optB88-vdW": -4.52, "RPBE": -2.55}, {"member": "Cu*, 40 in the cell, or 21.9 a nm²", "note": "Its own record lists doubts.", "rev-vdW-DF2": -3.08, "r²SCAN+rVV10": -3.65, "optB88-vdW": -3.32, "RPBE": -0.9}]}]}